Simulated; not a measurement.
{"formula": "Ni7Sn3", "space_group": "C2/m", "property": "orbital make-up of the electronic states", "method": {"name": "r²SCAN, with Löwdin's projections of the states", "program": "our DFT code", "known_error": "In our tests on 61 crystals, our DFT code and VASP agreed within 0.05 eV on a centre and 1 point on a share nine times in ten, but another choice of orbitals often changes a share by 10 to 60% of itself, and typically moves a centre by 0.1 eV, or by 0.3 for an early metal's d and 0.7 for a metal's p."}, "notes": ["Our DFT code projects the states on free atoms' orbitals, made orthogonal by Löwdin's method, and our own script averages over energy, so counts and shares are approximate.", "A shell's centre is the mean energy of the middle 80% of its filled states, over all its element's atoms, and its marks are the means around their 10% and 90% points. Its count includes its share of the bonds, so a formally empty shell has one too.", "Energies are from the Fermi level, and states are counted down to −12 eV, or −17 for Sn 5s and Sn 5p. A shell may have gaps between its marks, so its centre is a mean and needn't be a level. Weight in a distant band can pull a mark far out, and the centre too.", "Densities of states are of both spins, and are converged to about 5%, except beside narrow peaks and in dips. Those at the Fermi level are averaged over about 0.1 eV, so beside a steep edge they take in its tail.", "The rest of the states lies in shells that aren't named, such as most elements' outer s, or in no orbital, as between the atoms. Most metals' empty p shells aren't projected on, so their neighbours' counts and shares take in part of that weight.", "These states are calculated without spin–orbit coupling, which would split Sn 5p."], "values": {"filled_shells": {"Ni 3d": {"electrons_per_atom": 8.9, "centre_eV": -1.88, "lower_mark_eV": -3.5, "upper_mark_eV": -0.7}, "Sn 5s": {"electrons_per_atom": 1.4, "centre_eV": -8.62, "lower_mark_eV": -11.0, "upper_mark_eV": -3.7}, "Sn 5p": {"electrons_per_atom": 3.0, "centre_eV": -4.51, "lower_mark_eV": -7.8, "upper_mark_eV": -1.8}}, "states_at_the_fermi_level_per_eV_per_atom": 0.52, "mean_states_per_eV_per_atom_in_ranges_from_the_fermi_level": {"−1.5 to 0 eV": 1.86, "−0.3 to 0 eV": 0.48, "0 to 0.3 eV": 0.59, "0 to 1.5 eV": 0.41}, "shares_at_the_fermi_level_percent": {"Ni 3d": 75, "Sn 5p": 15, "Sn 5s": 3, "the rest": 7}, "states_at_the_fermi_level_per_eV_per_atom_of_its_element": {"Ni 3d": 0.56, "Sn 5s": 0.045, "Sn 5p": 0.26}}, "structure": {"cell": {"a": 13.651, "b": 3.777, "c": 5.263, "beta": 103.84}, "sites": [["Ni", "2a", 0, 0, 0], ["Ni", "4i", 0.1964, 0, 0.6251], ["Ni", "4i", 0.4005, 0, 0.1784], ["Ni", "4i", 0.4047, 0, 0.6866], ["Sn", "2c", 0, 0, 0.5], ["Sn", "4i", 0.1927, 0, 0.1411]], "relaxed_in": "r²SCAN", "starting_structure": "a calculated one from the Alexandria database"}, "ground_state": {"method": "r²SCAN", "program": "our DFT code", "energy_above_hull_meV_per_atom": 77, "magnetic_order": "none"}, "notes_on_the_results": {"notes": ["Within 1.5 eV of the Fermi level the density of states, per eV and atom and averaged over about 0.1 eV, is highest (3.41) at −1.35 eV. It stays above half of that from −1.68 to −0.83 eV, which reaches beyond those 1.5 eV. Within 1.5 eV of the Fermi level it is lowest (0.24) at the upper end of that range."]}, "run_times": {"this_property": ["Our DFT code, r²SCAN single point with density of states (10 atoms, 700 k-points, 4,212-point k-mesh for the density of states): 83 s on 16 vCPUs (Intel Xeon)."]}}